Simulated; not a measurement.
{"material": "amorphous SiO₂/largely crystalline HfO₂ with an oxide layer of 50% Sr and 50% Ti", "family": "dipole layers between amorphous silica and largely crystalline hafnia", "design": {"dopant": "Sr", "codopant": "Ti", "share": 50}, "added_cations_1e14_per_cm2": {"Sr": 3.63, "Ti": 3.63}, "method": "Learned potentials made this structure. NEP89 quenched the two films, and PET-MAD relaxed them, and then, with every mass set to 25 u, melted the middle of the stack at 5000 K, held it at 3200 K for 4.5 ps, cooled it to 1400 K in 9 ps and then to 100 K, and relaxed it. r²SCAN at 500 eV (PAW, Γ point, dipole correction) then relaxed it for up to 12 steps, towards 0.12 eV/Å. Atoms tagged 0 stayed where the potentials put them, and those tagged 2 moved as one body. The undoped stacks' and crystalline oxides' values were calculated beforehand in the DFT code, with the same PAW files. A threshold shift is the vacuum step of a blank, which is the same stack with a layer of HfO₂, less this stack's.", "check_against_measurements": "This method missed its check: for six elements, differences between mean shifts were 0.32 V off, where 0.25 was allowed and predicting no change gives 0.44. That supports a large change's direction, and not its size. The other quantities are unchecked. Measured with Sr alone, in other stacks: the most negative of five caps of unknown dose (Kirsch et al., Applied Physics Letters, 2008), whose shifts were 0.25 to 0.6 V in size (Sivasubramani et al., VLSI Symposium 2007). Measured with Ti alone, in other stacks: about +0.25 V for 1 nm of its oxide (Maeng et al., Applied Physics Letters 96, 082905, 2010).", "limits": "There is no silicon channel, gate metal or fixed charge, and the layer was put at the interface by hand. The potentials have no explicit long-range electrostatics. PET-MAD's energies favour large dipoles more than r²SCAN's do, so it probably exaggerates differences between layers. The slab's free faces can set its gap. The melt's height is fixed by an assumed volume for each oxide, which the added thickness mostly repeats.", "note": "This is one small glass. Its step scatters from glass to glass by 0.6 to 1.2 V, depending on the layer, so only the mean of many is a prediction. A state's shares are as the DFT code divides it among the atoms, and another division would give other shares.", "zero_of_the_shifts": "The blank only adds HfO₂ to HfO₂, which should shift nothing, yet its vacuum step lies 0.26 ± 0.05 V from that of the stack with no layer, for an unknown cause. So the zero of these shifts is unsure by about that much, and those from the blank were mostly more negative than the measured ones.", "threshold_shift_of_all_cells_V": {"mean": -0.597, "standard_error": 0.075, "cells": 128, "mean_from_the_stack_with_no_layer": -0.332}, "r2SCAN": {"vacuum_step_hafnia_less_silica_eV": -1.174, "slab_gap_eV": 3.242, "highest_filled_state_shares": {"O": 0.94, "Si": 0.04, "Hf": 0.0, "Sr": 0.01, "Ti": 0.0}, "lowest_empty_state_shares": {"O": 0.2, "Si": 0.01, "Hf": 0.02, "Sr": 0.0, "Ti": 0.77}, "threshold_shift_V": -0.191, "largest_force_left_eV_per_angstrom": 0.106, "dopants": {"Sr": {"effective_coordination_number": 5.29, "oxygen_bond_angstrom": 2.563, "share_of_its_oxygens_on_Si": 0.52, "share_of_its_oxygens_on_Hf": 0.67}, "Ti": {"effective_coordination_number": 4.26, "oxygen_bond_angstrom": 1.876, "share_of_its_oxygens_on_Si": 0.44, "share_of_its_oxygens_on_Hf": 0.44}}, "Si_O_Si_bridges": 41, "oxygens_on_one_Si": 14, "O_O_bonds": 0}, "structure_from_the_learned_potentials": {"cell_angstrom": [10.5, 10.5, 29.0], "elements": "O O O O O Si Si O Si Si Si Si O O O O O O Si O O O Si O Si Si O Si Si O O O O O O Si O O O O Si O O O O Si Si Si O O O Si Si Si O O O O O O O Si O O O Si O O Si Si O O Hf O O O Hf Hf O O O O Hf O O Hf O O Hf O Hf O O O Hf O O O O O Hf Hf O O O O O O O Hf O O O O O O O Hf Hf Hf Hf O O O O O Hf O O Hf Hf O O Hf Hf O O Hf Hf O Hf Hf O O Sr O O O O O O Ti O Ti Ti Sr Sr O O Sr O Ti O O", "tags": "00011101110100101100001110110011101000110001010010101100001001111000111112211211212111211122221112222112222221121112112221112222221211211211122111111111111111111111", "positions_angstrom": [[0.65, 7.372, 8.609], [7.923, 1.244, 8.838], [8.606, 9.774, 5.825], [2.824, 2.734, 13.214], [3.094, 9.425, 10.476], [8.129, 6.505, 9.847], [7.054, 9.508, 6.268], [6.966, 6.172, 10.944], [8.108, 2.828, 9.209], [6.115, 4.728, 10.873], [3.577, 5.791, 7.2], [3.578, 9.021, 12.05], [9.646, 9.429, 8.133], [1.666, 3.479, 5.273], [8.879, 7.923, 10.105], [0.365, 2.667, 7.371], [3.402, 1.351, 15.629], [4.776, 5.119, 10.114], [6.63, 6.561, 7.003], [2.725, 1.775, 6.895], [2.504, 6.864, 6.601], [7.392, 6.573, 8.448], [2.982, 2.358, 11.622], [1.963, 1.131, 11.306], [1.992, 8.08, 16.738], [6.426, 0.661, 8.575], [5.752, 0.343, 9.998], [9.423, 4.154, 11.233], [10.016, 9.482, 6.565], [9.395, 3.806, 5.5], [9.352, 2.849, 10.259], [9.205, 5.345, 10.098], [4.644, 10.229, 12.428], [0.58, 0.2, 6.382], [8.454, 6.414, 18.122], [1.262, 1.297, 7.384], [8.175, 3.65, 7.813], [7.003, 2.709, 5.574], [6.872, 3.563, 10.016], [2.674, 3.501, 10.518], [0.353, 3.848, 6.224], [1.536, 0.612, 8.813], [5.041, 6.431, 7.292], [4.545, 2.056, 11.386], [3.737, 4.37, 6.454], [1.157, 5.808, 12.245], [5.783, 1.675, 5.883], [3.136, 2.977, 5.889], [5.694, 4.326, 12.357], [4.432, 2.27, 5.156], [2.125, 9.183, 12.87], [7.929, 3.869, 6.227], [3.177, 5.0, 10.145], [1.841, 10.425, 10.233], [6.676, 9.743, 7.841], [6.801, 7.912, 6.098], [5.627, 1.62, 7.518], [6.175, 0.134, 5.442], [1.589, 5.704, 13.776], [0.434, 5.36, 6.841], [0.163, 8.031, 6.148], [10.195, 8.494, 9.327], [0.51, 9.415, 10.435], [6.93, 1.096, 12.311], [4.31, 7.679, 12.398], [0.928, 6.899, 7.054], [2.892, 5.455, 8.632], [7.207, 5.324, 6.116], [5.528, 0.781, 11.559], [3.706, 2.572, 14.586], [2.467, 5.918, 11.26], [9.708, 10.457, 12.582], [8.908, 8.755, 15.684], [1.641, 0.181, 21.831], [10.385, 8.286, 23.841], [3.47, 6.343, 20.069], [3.533, 2.739, 17.397], [3.388, 1.598, 22.314], [10.226, 10.367, 18.234], [2.496, 9.534, 17.339], [6.889, 0.228, 23.786], [10.351, 1.594, 20.229], [10.386, 6.846, 22.318], [5.211, 9.086, 18.896], [1.968, 1.606, 18.008], [8.817, 0.424, 19.497], [5.136, 7.961, 22.027], [7.234, 4.168, 19.53], [1.587, 5.843, 19.47], [1.586, 6.8, 17.722], [5.137, 9.434, 23.416], [8.648, 5.432, 21.832], [3.387, 0.228, 23.787], [8.634, 7.958, 22.03], [4.934, 0.312, 19.722], [2.284, 4.091, 18.481], [6.496, 3.561, 16.682], [6.883, 8.287, 23.844], [5.137, 2.712, 22.024], [6.889, 5.477, 23.786], [5.137, 4.183, 23.415], [1.481, 2.566, 19.688], [5.848, 6.226, 17.814], [10.39, 5.477, 23.791], [3.387, 5.479, 23.789], [3.388, 8.288, 23.842], [8.648, 0.181, 21.832], [1.64, 5.431, 21.832], [10.389, 0.226, 23.789], [6.586, 2.68, 18.372], [0.094, 4.245, 19.601], [8.638, 2.709, 22.029], [10.413, 6.734, 20.205], [8.101, 9.151, 19.579], [5.006, 1.286, 17.916], [1.637, 7.959, 22.031], [8.127, 2.254, 14.447], [6.936, 7.994, 18.557], [3.386, 6.848, 22.316], [6.885, 6.848, 22.318], [1.638, 9.433, 23.417], [8.484, 6.776, 15.484], [7.206, 8.876, 16.811], [3.323, 1.561, 20.21], [5.142, 0.185, 21.831], [10.389, 3.036, 23.838], [8.638, 9.432, 23.416], [6.886, 3.038, 23.84], [1.64, 2.709, 22.027], [1.64, 4.182, 23.416], [7.461, 5.393, 16.536], [3.39, 3.037, 23.841], [6.868, 6.648, 20.239], [5.278, 5.444, 19.602], [6.886, 1.599, 22.316], [5.286, 2.611, 14.252], [4.765, 3.676, 18.817], [8.641, 4.183, 23.416], [0.854, 0.251, 16.77], [6.697, 5.115, 14.581], [8.881, 5.38, 19.755], [10.389, 1.596, 22.315], [5.138, 5.434, 21.83], [7.611, 9.428, 14.154], [0.852, 4.85, 15.891], [3.156, 7.625, 15.735], [0.346, 2.271, 16.123], [8.34, 4.219, 12.437], [9.445, 0.284, 15.563], [0.513, 8.672, 16.225], [0.377, 4.414, 11.856], [0.338, 8.886, 12.595], [0.208, 7.087, 11.892], [9.06, 2.269, 16.125], [8.284, 0.463, 13.525], [3.978, 6.054, 14.014], [4.725, 9.686, 16.195], [9.048, 4.123, 16.431], [9.961, 8.282, 13.964], [8.172, 6.744, 13.133], [6.759, 1.228, 20.041], [6.794, 3.56, 13.691], [8.309, 1.677, 17.85], [3.315, 3.825, 15.64]]}, "structure_after_r2SCAN": {"cell_angstrom": [10.5, 10.5, 29.0], "elements": "O O O O O Si Si O Si Si Si Si O O O O O O Si O O O Si O Si Si O Si Si O O O O O O Si O O O O Si O O O O Si Si Si O O O Si Si Si O O O O O O O Si O O O Si O O Si Si O O Hf O O O Hf Hf O O O O Hf O O Hf O O Hf O Hf O O O Hf O O O O O Hf Hf O O O O O O O Hf O O O O O O O Hf Hf Hf Hf O O O O O Hf O O Hf Hf O O Hf Hf O O Hf Hf O Hf Hf O O Sr O O O O O O Ti O Ti Ti Sr Sr O O Sr O Ti O O", "tags": "00011101110100101100001110110011101000110001010010101100001001111000111112211211212111211122221112222112222221121112112221112222221211211211122111111111111111111111", "positions_angstrom": [[0.65, 7.372, 8.609], [7.923, 1.244, 8.838], [8.606, 9.774, 5.825], [2.933, 2.758, 13.216], [3.17, 9.46, 10.431], [8.15, 6.526, 9.833], [7.054, 9.508, 6.268], [7.0, 6.183, 10.932], [8.128, 2.829, 9.212], [6.153, 4.738, 10.878], [3.577, 5.791, 7.2], [3.682, 9.05, 11.992], [9.646, 9.429, 8.133], [1.666, 3.479, 5.273], [8.9, 7.944, 10.114], [0.365, 2.667, 7.371], [3.539, 1.425, 15.617], [4.821, 5.101, 10.09], [6.63, 6.561, 7.003], [2.725, 1.775, 6.895], [2.504, 6.864, 6.601], [7.392, 6.573, 8.448], [3.056, 2.377, 11.62], [2.041, 1.141, 11.305], [2.219, 8.222, 16.662], [6.426, 0.661, 8.575], [5.752, 0.332, 9.987], [9.475, 4.209, 11.202], [10.016, 9.482, 6.565], [9.395, 3.806, 5.5], [9.388, 2.886, 10.246], [9.245, 5.382, 10.061], [4.707, 10.276, 12.425], [0.58, 0.2, 6.382], [8.73, 6.568, 18.033], [1.262, 1.297, 7.384], [8.175, 3.65, 7.813], [7.003, 2.709, 5.574], [6.904, 3.561, 10.036], [2.714, 3.515, 10.524], [0.353, 3.848, 6.224], [1.536, 0.612, 8.813], [5.041, 6.431, 7.292], [4.622, 2.094, 11.37], [3.737, 4.37, 6.454], [1.231, 5.844, 12.227], [5.783, 1.675, 5.883], [3.136, 2.977, 5.889], [5.748, 4.387, 12.38], [4.432, 2.27, 5.156], [2.239, 9.184, 12.824], [7.929, 3.869, 6.227], [3.224, 5.006, 10.136], [1.898, 10.443, 10.224], [6.676, 9.743, 7.841], [6.801, 7.912, 6.098], [5.627, 1.62, 7.518], [6.175, 0.134, 5.442], [1.692, 5.76, 13.751], [0.434, 5.36, 6.841], [0.163, 8.031, 6.148], [10.22, 8.509, 9.329], [0.575, 9.415, 10.42], [7.026, 1.105, 12.223], [4.46, 7.722, 12.293], [0.928, 6.899, 7.054], [2.892, 5.455, 8.632], [7.207, 5.324, 6.116], [5.591, 0.81, 11.537], [3.863, 2.623, 14.558], [2.548, 5.943, 11.254], [9.836, 10.494, 12.527], [9.128, 8.943, 15.643], [1.936, 0.323, 21.775], [10.68, 8.429, 23.785], [3.76, 6.484, 20.017], [3.79, 2.863, 17.374], [3.683, 1.74, 22.259], [10.499, 10.484, 18.173], [2.73, 9.664, 17.273], [7.184, 0.37, 23.73], [10.628, 1.744, 20.172], [10.681, 6.988, 22.262], [5.492, 9.225, 18.876], [2.199, 1.757, 17.978], [9.108, 0.56, 19.429], [5.431, 8.103, 21.972], [7.533, 4.322, 19.41], [1.875, 6.0, 19.415], [1.835, 6.946, 17.663], [5.432, 9.576, 23.36], [8.943, 5.575, 21.776], [3.682, 0.371, 23.732], [8.929, 8.101, 21.974], [5.213, 0.457, 19.676], [2.579, 4.235, 18.461], [6.792, 3.631, 16.583], [7.178, 8.429, 23.788], [5.432, 2.854, 21.968], [7.184, 5.619, 23.731], [5.432, 4.326, 23.359], [1.746, 2.723, 19.648], [6.111, 6.392, 17.762], [10.685, 5.62, 23.735], [3.682, 5.621, 23.733], [3.683, 8.431, 23.786], [8.943, 0.323, 21.776], [1.934, 5.573, 21.776], [10.684, 0.369, 23.733], [6.859, 2.804, 18.305], [0.356, 4.409, 19.509], [8.933, 2.852, 21.973], [10.701, 6.886, 20.15], [8.388, 9.288, 19.554], [5.268, 1.419, 17.862], [1.932, 8.101, 21.975], [8.283, 2.339, 14.371], [7.218, 8.166, 18.51], [3.681, 6.991, 22.261], [7.18, 6.99, 22.262], [1.933, 9.576, 23.361], [8.434, 7.022, 15.43], [7.483, 9.161, 16.831], [3.616, 1.725, 20.15], [5.437, 0.327, 21.775], [10.684, 3.179, 23.783], [8.933, 9.575, 23.361], [7.181, 3.18, 23.784], [1.935, 2.852, 21.972], [1.935, 4.325, 23.36], [7.68, 5.527, 16.481], [3.685, 3.179, 23.785], [7.173, 6.789, 20.177], [5.568, 5.592, 19.539], [7.182, 1.742, 22.26], [5.443, 2.628, 14.229], [5.061, 3.839, 18.723], [8.936, 4.325, 23.36], [1.112, 0.414, 16.702], [6.791, 5.247, 14.552], [9.155, 5.562, 19.69], [10.684, 1.738, 22.259], [5.434, 5.576, 21.774], [7.762, 9.598, 14.151], [1.119, 4.938, 15.911], [3.378, 7.754, 15.657], [0.568, 2.418, 16.091], [8.392, 4.291, 12.408], [9.694, 0.438, 15.506], [0.746, 8.81, 16.136], [0.429, 4.468, 11.828], [0.445, 8.913, 12.559], [0.295, 7.126, 11.854], [9.273, 2.408, 16.04], [8.411, 0.59, 13.429], [4.11, 6.126, 13.943], [4.971, 9.817, 16.161], [9.292, 4.296, 16.252], [10.057, 8.31, 13.923], [8.145, 6.931, 13.095], [7.041, 1.377, 19.978], [6.918, 3.676, 13.702], [8.599, 1.831, 17.789], [3.536, 3.904, 15.599]]}, "run_times": ["melt and quench of 2 cells with the learned potential PET-MAD, 64 runs (164 atoms): 2,207 to 5,026 s each on 4 vCPUs (AMD EPYC, Intel Xeon).", "r²SCAN relaxation, 128 runs (164 atoms): 118 to 1,129 s each on 16 vCPUs (AMD EPYC, Intel Xeon).", "HSE06 single point, 4 runs (164 atoms): 443 to 894 s each on 16 vCPUs (AMD EPYC, Intel Xeon)."]}